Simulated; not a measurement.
{"formula": "YCrO4", "space_group": "I4_1/amd", "property": "formation and cohesive energy", "units": {"formation energy": "eV per atom", "cohesive energy": "eV per atom"}, "notes": ["The measured volume is a single paper's, mostly at room temperature, and other papers' can differ from it by 1 or 2%.", "These energies are for 0 K, without zero-point motion, and without spin–orbit coupling unless their method names it.", "The starting structure is a measured one from the Crystallography Open Database, with 12 atoms in the primitive cell.", "The ground states with a U are in r²SCAN+U (U = 1 eV on Cr) and PBE+U (U = 2.8 eV on Cr).", "Each ground state has the lowest of a few collinear magnetic orders, which needn't be the real crystal's.", "A method without structure_from relaxed the crystal itself. Its time sums all of its runs on this crystal, with any search of magnetic orders. A method with structure_from starts from that ground state, whose runs its time leaves out, and so does one with relaxed_again_from, which then relaxes the crystal by its own method. Runs on elements and free atoms, which many crystals share, are mostly left out too. Machines differ, so like runs' times can differ severalfold. K-points are counted before symmetry."], "notes_on_several_methods": [{"methods": ["LDA", "BLYP", "PBE", "PBEsol", "revPBE", "RPBE", "BEEF-vdW", "optB86b-vdW", "PBE+D3", "rev-vdW-DF2", "revPBE+D3", "rVV10", "vdW-DF-cx", "vdW-DF2", "vdW-DF3-opt2", "LAK", "MS2", "revTPSS", "r²SCAN", "r²SCAN+D3", "r²SCAN+D4", "r²SCAN+rVV10", "SCAN"], "note": "The ground state's runs didn't search the filling of the open d or f shell, so a state of lower energy, perhaps with a gap, may have been missed."}], "caution": "Some of these results are doubtful; see the notes after them.", "calculated": {"the local density approximation": [{"method": "LDA", "program": "our DFT code", "notes": ["Its PAW files were made for PBE, and in tests two programs' LDA formation energies typically differed by 0.01 eV per atom, and by 0.02 in oxides."], "values": {"formation energy": -2.925}, "volume_above_measured_percent": -4.5, "magnetic_order": "ferromagnetic, undecided", "vCPU_hours": 0.63, "longest_run": "Our DFT code, LDA single point (48 atoms, 32 k-points, spin-polarised, light settings): 32 s on 16 vCPUs (AMD EPYC)"}], "GGAs": [{"method": "BLYP", "program": "our DFT code", "values": {"formation energy": -2.812}, "volume_above_measured_percent": 4.9, "magnetic_order": "ferromagnetic", "vCPU_hours": 1.2, "longest_run": "Our DFT code, BLYP relaxation (24 atoms, 256 k-points, spin-polarised, 5 steps): 63 s on 16 vCPUs (Intel Xeon)"}, {"method": "PBE", "program": "our DFT code", "values": {"formation energy": -2.64}, "volume_above_measured_percent": 2.1, "magnetic_order": "ferromagnetic", "vCPU_hours": 0.96, "longest_run": "Our DFT code, PBE single point (48 atoms, 32 k-points, spin-polarised, light settings): 61 s on 16 vCPUs (AMD EPYC)"}, {"method": "PBEsol", "program": "our DFT code", "values": {"formation energy": -2.683}, "volume_above_measured_percent": -1.5, "magnetic_order": "ferromagnetic", "vCPU_hours": 0.65, "longest_run": "Our DFT code, PBEsol single point (48 atoms, 32 k-points, spin-polarised, light settings): 18 s on 16 vCPUs (AMD EPYC)"}, {"method": "revPBE", "program": "our DFT code", "values": {"formation energy": -2.505}, "volume_above_measured_percent": 4.4, "magnetic_order": "ferromagnetic", "vCPU_hours": 1.6, "longest_run": "Our DFT code, revPBE single point (48 atoms, 128 k-points, spin-polarised): 85 s on 16 vCPUs (Intel Xeon)"}, {"method": "RPBE", "program": "our DFT code", "values": {"formation energy": -2.502}, "volume_above_measured_percent": 5.2, "magnetic_order": "ferromagnetic", "vCPU_hours": 1.3, "longest_run": "Our DFT code, RPBE single point (48 atoms, 128 k-points, spin-polarised): 42 s on 16 vCPUs (AMD EPYC)"}], "GGAs with dispersion forces": [{"method": "BEEF-vdW", "program": "VASP 6.6.1", "values": {"formation energy": -2.668}, "volume_above_measured_percent": 3.5, "magnetic_order": "ferromagnetic"}, {"method": "optB86b-vdW", "program": "VASP 6.6.1", "values": {"formation energy": -2.802}, "volume_above_measured_percent": 0.0, "magnetic_order": "ferromagnetic"}, {"method": "PBE+D3", "program": "our DFT code", "caution": "Some of these results are doubtful; see the notes after them.", "values": {"formation energy": -2.691}, "volume_above_measured_percent": 2.5, "magnetic_order": "ferromagnetic", "vCPU_hours": 1.1, "longest_run": "Our DFT code, PBE+D3 single point with band energies (12 atoms, 576 k-points, bands at 146 k-points, spin-polarised): 38 s on 16 vCPUs (Intel Xeon)"}, {"method": "rev-vdW-DF2", "program": "VASP 6.6.1", "values": {"formation energy": -2.793}, "volume_above_measured_percent": 0.4, "magnetic_order": "ferromagnetic"}, {"method": "revPBE+D3", "program": "our DFT code", "caution": "Some of these results are doubtful; see the notes after them.", "values": {"formation energy": -2.613}, "volume_above_measured_percent": 2.6, "magnetic_order": "ferromagnetic", "vCPU_hours": 1.0, "longest_run": "Our DFT code, revPBE+D3 single point (48 atoms, 32 k-points, spin-polarised, light settings): 51 s on 16 vCPUs (AMD EPYC)"}, {"method": "rVV10", "program": "VASP 6.6.1", "values": {"formation energy": -2.831}, "volume_above_measured_percent": 2.4, "magnetic_order": "ferromagnetic"}, {"method": "vdW-DF-cx", "program": "VASP 6.6.1", "values": {"formation energy": -2.73}, "volume_above_measured_percent": 0.0, "magnetic_order": "ferromagnetic"}, {"method": "vdW-DF2", "program": "VASP 6.6.1", "values": {"formation energy": -3.001}, "volume_above_measured_percent": 6.2, "magnetic_order": "ferromagnetic"}, {"method": "vdW-DF3-opt2", "program": "VASP 6.6.1", "values": {"formation energy": -2.826}, "volume_above_measured_percent": -0.1, "magnetic_order": "ferromagnetic"}], "meta-GGAs": [{"method": "MS2", "program": "VASP 6.6.1", "notes": ["In our tests on magnetic metals, MS2's runs in VASP on one structure settled in states up to 0.17 eV per atom apart."], "values": {"formation energy": -2.694}, "volume_above_measured_percent": 0.2, "magnetic_order": "ferromagnetic", "notes_on_the_results": {"notes": ["Its formation energy is from hcp Y (space group P6_3/mmc, ferromagnetic in MS2, unlike the real metal), antiferromagnetic bcc Cr (space group Im-3m) and O₂ molecules."]}}, {"method": "revTPSS", "program": "VASP 6.6.1", "notes": ["In our tests this functional took one or more elements, which it isn't run on, to energies that seem too low by over 0.1 eV per atom. A compound could do the same."], "values": {"formation energy": -2.607}, "volume_above_measured_percent": 1.0, "magnetic_order": "ferromagnetic"}, {"method": "r²SCAN", "program": "our DFT code", "values": {"formation energy": -2.834, "cohesive energy": 6.0}, "volume_above_measured_percent": -0.1, "magnetic_order": "ferromagnetic", "vCPU_hours": 1.3, "longest_run": "Our DFT code, r²SCAN single point (48 atoms, 32 k-points, spin-polarised, light settings): 51 s on 16 vCPUs (AMD EPYC)", "notes_on_the_results": {"notes": ["Its formation energy is from hcp Y (space group P6_3/mmc, ferromagnetic in r²SCAN, unlike the real metal; the moments lower it by about 40 meV per atom), antiferromagnetic bcc Cr (space group Im-3m) and O₂ molecules."]}}, {"method": "r²SCAN", "program": "VASP 6.6.1", "values": {"formation energy": -2.841, "cohesive energy": 5.98}, "volume_above_measured_percent": 0.0, "magnetic_order": "ferromagnetic", "notes_on_the_results": {"notes": ["Its formation energy is from hcp Y (space group P6_3/mmc, ferromagnetic in r²SCAN, unlike the real metal; the moments lower it by about 40 meV per atom), antiferromagnetic bcc Cr (space group Im-3m) and O₂ molecules."]}}, {"method": "r²SCAN+D3", "program": "our DFT code", "caution": "Some of these results are doubtful; see the notes after them.", "values": {"formation energy": -2.853}, "volume_above_measured_percent": -0.8, "magnetic_order": "ferromagnetic", "vCPU_hours": 1.3, "longest_run": "Our DFT code, r²SCAN+D3 single point (48 atoms, 32 k-points, spin-polarised, light settings): 52 s on 16 vCPUs (Intel Xeon)", "notes_on_the_results": {"notes": ["Its formation energy is from hcp Y (space group P6_3/mmc, ferromagnetic in r²SCAN+D3, unlike the real metal; the moments lower it by about 40 meV per atom), antiferromagnetic bcc Cr (space group Im-3m) and O₂ molecules."]}}, {"method": "r²SCAN+D4", "program": "our DFT code", "values": {"formation energy": -2.881}, "volume_above_measured_percent": -0.8, "magnetic_order": "ferromagnetic", "vCPU_hours": 1.2, "longest_run": "Our DFT code, r²SCAN+D4 single point (48 atoms, 32 k-points, spin-polarised, light settings): 78 s on 16 vCPUs (Intel Xeon)", "notes_on_the_results": {"notes": ["Its formation energy is from hcp Y (space group P6_3/mmc, ferromagnetic in r²SCAN+D4, unlike the real metal; the moments lower it by about 40 meV per atom), antiferromagnetic bcc Cr (space group Im-3m) and O₂ molecules."]}}, {"method": "r²SCAN+rVV10", "program": "our DFT code", "values": {"formation energy": -2.874, "cohesive energy": 6.12}, "volume_above_measured_percent": -1.0, "magnetic_order": "ferromagnetic", "vCPU_hours": 1.2, "longest_run": "Our DFT code, r²SCAN+rVV10 single point (48 atoms, 32 k-points, spin-polarised, light settings): 39 s on 16 vCPUs (AMD EPYC)", "notes_on_the_results": {"notes": ["Its formation energy is from hcp Y (space group P6_3/mmc, ferromagnetic in r²SCAN+rVV10, unlike the real metal; the moments lower it by about 40 meV per atom), antiferromagnetic bcc Cr (space group Im-3m) and O₂ molecules."]}}, {"method": "SCAN", "program": "VASP 6.6.1", "values": {"formation energy": -2.864}, "volume_above_measured_percent": -0.5, "magnetic_order": "ferromagnetic", "notes_on_the_results": {"notes": ["Its formation energy is from hcp Y (space group P6_3/mmc, ferromagnetic in SCAN, unlike the real metal), antiferromagnetic bcc Cr (space group Im-3m) and O₂ molecules."]}}], "functionals with a Hubbard U": [{"method": "PBE+U", "program": "our DFT code", "is_fitted_to_such_measurements": true, "notes": ["The reference energies of O₂, F₂, Cl₂ and each metal with a U, and most values of U, were fitted to measured formation enthalpies, which may have included this crystal's."], "values": {"formation energy": -2.78}, "volume_above_measured_percent": 2.4, "magnetic_order": "ferromagnetic", "vCPU_hours": 1.7, "longest_run": "Our DFT code, PBE+U relaxation (48 atoms, 64 k-points, spin-polarised, 3 steps): 1.7 min on 16 vCPUs (Intel Xeon)"}, {"method": "r²SCAN+U", "program": "our DFT code", "is_fitted_to_such_measurements": true, "notes": ["The reference energies of O₂, F₂, Cl₂ and each metal with a U, and most values of U, were fitted to measured formation enthalpies, which may have included this crystal's."], "values": {"formation energy": -2.792}, "volume_above_measured_percent": 0.0, "magnetic_order": "ferromagnetic", "vCPU_hours": 2.0, "longest_run": "Our DFT code, r²SCAN+U single point (24 atoms, 48 k-points, spin-polarised, light settings): 2.9 min on 4 vCPUs (AMD EPYC 7571)", "notes_on_the_results": {"notes": ["Its formation energy is from hcp Y (space group P6_3/mmc, ferromagnetic in r²SCAN, unlike the real metal; the moments lower it by about 40 meV per atom), Cr's fitted energy and O₂'s fitted energy."]}}], "hybrid functionals": [{"method": "B3LYP", "program": "our DFT code", "values": {"formation energy": -2.824}, "volume_above_measured_percent": 1.9, "magnetic_order": "antiferromagnetic", "vCPU_hours": 107, "longest_run": "Our DFT code, B3LYP relaxation (24 atoms, 64 k-points, spin-polarised, 7 steps): 70 min on 32 vCPUs (AMD EPYC)", "notes_on_the_results": {"notes": ["Its formation energy is from hcp Y (space group P6_3/mmc, antiferromagnetic in the lowest state that our search found in B3LYP, unlike the real metal), antiferromagnetic bcc Cr (space group Im-3m) and O₂ molecules."]}}, {"method": "HSE06", "program": "our DFT code", "values": {"formation energy": -2.586}, "volume_above_measured_percent": -0.6, "magnetic_order": "antiferromagnetic", "vCPU_hours": 159, "longest_run": "Our DFT code, HSE06 relaxation (24 atoms, 64 k-points, spin-polarised, 7 steps): 2.0 h on 32 vCPUs (Intel Xeon)", "notes_on_the_results": {"notes": ["Its formation energy is from hcp Y (space group P6_3/mmc, ferromagnetic in the lowest state that our search found in HSE06, unlike the real metal; the moments lower it by about 50 meV per atom), antiferromagnetic bcc Cr (space group Im-3m) and O₂ molecules."]}}, {"method": "HSEsol", "program": "our DFT code", "values": {"formation energy": -2.668}, "volume_above_measured_percent": -3.1, "magnetic_order": "antiferromagnetic", "vCPU_hours": 91, "longest_run": "Our DFT code, HSEsol relaxation (24 atoms, 64 k-points, spin-polarised, 7 steps): 49 min on 32 vCPUs (AMD EPYC)", "notes_on_the_results": {"notes": ["Its formation energy is from hcp Y (space group P6_3/mmc, ferromagnetic in the lowest state that our search found in HSEsol, unlike the real metal), antiferromagnetic bcc Cr (space group Im-3m) and O₂ molecules."]}}, {"method": "PBE0", "program": "our DFT code", "values": {"formation energy": -2.596}, "volume_above_measured_percent": -0.6, "magnetic_order": "antiferromagnetic", "vCPU_hours": 90, "longest_run": "Our DFT code, PBE0 relaxation (24 atoms, 64 k-points, spin-polarised, 7 steps): 53 min on 32 vCPUs (AMD EPYC)", "notes_on_the_results": {"notes": ["Its formation energy is from hcp Y (space group P6_3/mmc, ferromagnetic in the lowest state that our search found in PBE0, unlike the real metal), antiferromagnetic bcc Cr (space group Im-3m) and O₂ molecules."]}}, {"method": "r²SCAN0", "program": "our DFT code", "values": {"formation energy": -2.686}, "volume_above_measured_percent": -1.8, "magnetic_order": "antiferromagnetic", "vCPU_hours": 109, "longest_run": "Our DFT code, r²SCAN0 relaxation (24 atoms, 64 k-points, spin-polarised, 7 steps): 89 min on 32 vCPUs (Intel Xeon)", "notes_on_the_results": {"notes": ["Its formation energy is from hcp Y (space group P6_3/mmc, antiferromagnetic in the lowest state that our search found in r²SCAN0, unlike the real metal), antiferromagnetic bcc Cr (space group Im-3m) and O₂ molecules."]}}, {"method": "r²SCANh", "program": "our DFT code", "values": {"formation energy": -2.783}, "volume_above_measured_percent": -0.8, "magnetic_order": "antiferromagnetic", "vCPU_hours": 82, "longest_run": "Our DFT code, r²SCANh relaxation (24 atoms, 64 k-points, spin-polarised, 7 steps): 48 min on 32 vCPUs (AMD EPYC)", "notes_on_the_results": {"notes": ["Its formation energy is from hcp Y (space group P6_3/mmc, ferromagnetic in the lowest state that our search found in r²SCANh, unlike the real metal; the moments lower it by about 75 meV per atom), antiferromagnetic bcc Cr (space group Im-3m) and O₂ molecules."]}}]}, "without_a_value": [{"methods": ["AM05 in VASP"], "why": "Our set-up doesn't run it."}, {"methods": ["optB88-vdW in VASP"], "why": "Our set-up doesn't run it."}, {"methods": ["OFR2 in VASP"], "why": "Our set-up doesn't run it."}], "notes_on_the_results": {"notes_on_several_methods": [{"methods": ["PBE+D3", "revPBE+D3", "r²SCAN+D3", "HSE06+D3"], "note": "D3's coefficients change steeply with this crystal's size, which may have given it a false cell, energy, modulus or magnetic order."}]}}